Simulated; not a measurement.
{"formula": "SrIn6Sn", "space_group": "Cmmm", "property": "Mössbauer parameters", "of": {"nucleus": "119Sn"}, "method": {"name": "r²SCAN", "program": "dft", "known_error": "In our tests its isomer shifts missed 27 measured ones by 0.12 mm/s on average, and its splittings were typically a quarter off, and too large for tin(II)."}, "notes": ["The parameters are for atoms at rest. Velocities are for the γ ray of 23.87 keV. The splitting has the sign of eQVzz, for the excited level's tabulated quadrupole moment Q of −132 mb (Stone, IAEA, INDC(NDS)-0833, 2021).", "The isomer shift is against CaSnO₃ or SnO₂, from the density at the nucleus by a straight line that is fitted to the measured shifts of 27 sites. How well it ranks similar crystals hasn't been tested.", "Spin–orbit coupling is left out, which can move the gradients at and beside In and Sn. In our tests it moved some heavy elements' by next to nothing, and Bi's in Bi₂Se₃ by over half.", "The remaining notes are on the crystal's structure and ground state.", "r²SCAN puts grey tin, the reference for Sn, about 0.1 eV per atom too far below white tin, the metal (against the real difference in Mehl et al., arXiv:2010.07168). So a metal's formation energy can be about 0.1 eV too high for each Sn atom, as our fit to measured intermetallics also finds, with a wide scatter. That changes its energy above the hull only where elemental Sn is a competing phase."], "structure": {"cell": {"a": 7.173, "b": 11.382, "c": 5.417}, "sites": [["Sr", "2a", 0, 0, 0], ["In", "4e", 0.25, 0.25, 0], ["In", "4h", 0.2918, 0, 0.5], ["In", "4j", 0, 0.2186, 0.5], ["Sn", "2b", 0.5, 0, 0]], "relaxed_in": "r²SCAN", "starting_structure": "a calculated one from the Alexandria database"}, "values": {"sites": {"Sn": {"isomer_shift_mm_per_s": 2.43, "quadrupole_splitting_mm_per_s": 0.94, "Vzz_1e21_V_per_m2": -10.9, "asymmetry": 0.48, "Vzz_axis": "along a"}}}, "ground_state": {"method": "r²SCAN", "program": "dft", "energy_above_hull_meV_per_atom": 94, "magnetic_order": "none"}, "notes_on_the_results": {"notes": ["By Löwdin's projections, Sn's valence shell holds 1.43 s and 2.46 p electrons, of which the p orbital along the axis of Vzz holds 0.92 electrons, and the two across it 0.77 each on average. These counts move charge from anions to cations, so they compare only between sites with like neighbours, and to about 0.03 electron. In our tests an imbalance of under 0.2 electron followed the gradient poorly. In a few test crystals an s electron was worth about +3.6 mm/s of shift, and a p electron −0.4."]}, "run_times": {"this_property": ["r²SCAN single point with electric field gradients, 2 runs (8 atoms): 11 s (864 k-points) and 22 s (1,872 k-points) on 16 vCPUs (AMD EPYC).", "r²SCAN single point (8 atoms, 420 k-points): 29 s on 4 vCPUs (AMD EPYC).", "Together these used 11 vCPU-minutes."]}}